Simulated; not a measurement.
{"formula": "C12H22F3OP", "space_group": "Cc", "property": "relaxed structure and formation energy", "method": {"name": "r²SCAN+rVV10", "program": "dft", "known_error": "On molecular and organic crystals with hydrogen in our tests, none with a Hubbard U, it put 14 formation energies 0.1 eV per atom below their measured enthalpies, and made volumes 5% too small, on average. Its competing phases and elements may have used any of our builds. Put on one zero, their energies agreed within 0.13 meV per atom in nine of ten, but about one magnetic run in fifty ended in another state."}, "notes": ["The hull is built from a list of measured and predicted phases of these elements, in the same method. Most of those were relaxed by a learned potential and then loosely by DFT, which in a few left the potential's cell as it was.", "The formation energy leaves out zero-point energy, which matters with so much hydrogen.", "The cohesive energy is relative to free atoms, and not to free molecules.", "An organic compound can lie far above the hull and still keep, since its bonds change only over high barriers.", "The groups are judged by their atoms' distances, and leave out bonds to metals.", "A label such as C1 counts that element's sites, in the structure's order.", "The formation energy is relative to graphite, H₂ molecules, black P (measured enthalpies usually start from red P or else from white P, which lies higher), O₂ molecules and F₂ molecules.", "Our list of phases has no other structure of this formula, so none was compared.", "In a crystal of molecules, the gap in r²SCAN+rVV10 was typically 35 to 45% narrower than by G₀W₀ in our tests."], "structure": {"cell": {"a": 8.295, "b": 19.779, "c": 8.288, "beta": 101.03}, "sites": [["C", "4a", 0, 0.0392, 0], ["C", "4a", 0.015, 0.1105, 0.0726], ["C", "4a", 0.0239, 0.106, 0.2591], ["C", "4a", 0.0919, 0.4194, 0.9117], ["C", "4a", 0.1012, 0.1765, 0.7136], ["C", "4a", 0.2027, 0.2357, 0.1142], ["C", "4a", 0.2517, 0.1514, 0.8355], ["C", "4a", 0.304, 0.0817, 0.7826], ["C", "4a", 0.3635, 0.3478, 0.4967], ["C", "4a", 0.379, 0.1076, 0.1668], ["C", "4a", 0.3935, 0.2011, 0.8329], ["C", "4a", 0.4432, 0.1235, 0.3293], ["H", "4a", 0.0025, 0.1392, 0.6921], ["H", "4a", 0.0285, 0.1558, 0.3163], ["H", "4a", 0.0539, 0.2238, 0.7546], ["H", "4a", 0.1104, 0.0092, 0.0424], ["H", "4a", 0.1026, 0.2629, 0.0361], ["H", "4a", 0.131, 0.0774, 0.3197], ["H", "4a", 0.1394, 0.1859, 0.5963], ["H", "4a", 0.1865, 0.2359, 0.2414], ["H", "4a", 0.217, 0.0418, 0.7961], ["H", "4a", 0.2568, 0.3708, 0.5352], ["H", "4a", 0.3184, 0.2606, 0.1094], ["H", "4a", 0.3129, 0.0852, 0.6531], ["H", "4a", 0.3404, 0.3482, 0.3628], ["H", "4a", 0.355, 0.2534, 0.8449], ["H", "4a", 0.4249, 0.0672, 0.8503], ["H", "4a", 0.371, 0.2952, 0.5378], ["H", "4a", 0.4324, 0.0665, 0.1091], ["H", "4a", 0.3968, 0.4864, 0.5386], ["H", "4a", 0.4134, 0.4195, 0.7807], ["H", "4a", 0.4304, 0.1954, 0.714], ["H", "4a", 0.4747, 0.4599, 0.3659], ["H", "4a", 0.4994, 0.1904, 0.9301], ["P", "4a", 0.2133, 0.1498, 0.0484], ["O", "4a", 0.3998, 0.1671, 0.422], ["F", "4a", 0.0566, 0.4548, 0.0398], ["F", "4a", 0.1457, 0.4646, 0.8124], ["F", "4a", 0.2217, 0.3796, 0.9736]], "relaxed_in": "r²SCAN+rVV10", "before_relaxation": {"source": "a measured one from the Crystallography Open Database", "space_group": "Cc", "cell": {"a": 8.496, "b": 20.619, "c": 8.291, "beta": 102.95}, "sites": [["C", "4a", 0, 0.0433, 0], ["C", "4a", 0.0141, 0.1124, 0.0708], ["C", "4a", 0.0194, 0.1073, 0.2575], ["C", "4a", 0.0829, 0.416, 0.9269], ["C", "4a", 0.1064, 0.1842, 0.7202], ["C", "4a", 0.198, 0.2321, 0.1244], ["C", "4a", 0.2463, 0.1535, 0.8436], ["C", "4a", 0.2843, 0.0865, 0.7845], ["C", "4a", 0.366, 0.348, 0.4874], ["C", "4a", 0.3704, 0.1091, 0.1786], ["C", "4a", 0.396, 0.1962, 0.8529], ["C", "4a", 0.4372, 0.1251, 0.3407], ["H", "4a", 0.0161, 0.155, 0.6991], ["H", "4a", 0.0249, 0.15, 0.3045], ["H", "4a", 0.0759, 0.224, 0.765], ["H", "4a", 0.1005, 0.0209, 0.038], ["H", "4a", 0.1096, 0.2541, 0.0528], ["H", "4a", 0.1128, 0.0829, 0.3109], ["H", "4a", 0.1389, 0.193, 0.6187], ["H", "4a", 0.1818, 0.232, 0.2354], ["H", "4a", 0.1949, 0.0579, 0.7838], ["H", "4a", 0.2716, 0.3657, 0.5166], ["H", "4a", 0.2971, 0.2541, 0.1223], ["H", "4a", 0.3026, 0.0897, 0.6746], ["H", "4a", 0.3534, 0.3498, 0.3695], ["H", "4a", 0.3716, 0.2399, 0.8782], ["H", "4a", 0.3793, 0.0696, 0.8577], ["H", "4a", 0.3801, 0.3038, 0.5236], ["H", "4a", 0.4145, 0.0744, 0.1323], ["H", "4a", 0.4156, 0.4795, 0.5363], ["H", "4a", 0.4236, 0.4141, 0.7733], ["H", "4a", 0.4268, 0.1952, 0.7484], ["H", "4a", 0.475, 0.4548, 0.3813], ["H", "4a", 0.4832, 0.1801, 0.9379], ["P", "4a", 0.2081, 0.1501, 0.055], ["O", "4a", 0.3987, 0.1682, 0.4309], ["F", "4a", 0.0514, 0.449, 0.0515], ["F", "4a", 0.1332, 0.4603, 0.8326], ["F", "4a", 0.2119, 0.3798, 0.9836]]}}, "values": {"formation_energy_eV_per_atom": -0.372, "energy_above_hull_meV_per_atom": 152, "cohesive_energy_eV_per_atom": 4.29, "band_gap_eV": 4.23, "gap_is_direct": false, "least_direct_gap_eV": 4.24, "density_g_per_cm3": 1.35, "volume_Å3_per_atom": 8.56, "magnetic_order": "none", "covalent_groups_of_non_metals_per_formula_unit": {"C12H22F3OP": 1}, "dimensions_of_bonding": 0, "is_polar": true, "nearest_neighbours_Å": {"C–H": 1.08, "C–O": 1.25, "C–F": 1.35, "C–C": 1.39, "C–P": 1.74}, "neighbours": {"C1, C3, C5, C8, C9 and C11": "3 H at 1.09 to 1.10 Å and 1 C at 1.53 to 1.54 Å", "C2 and C7": "3 C at 1.53 to 1.54 Å and 1 P at 1.85 to 1.86 Å", "C4": "3 F at 1.35 Å and 1 C at 1.54 Å", "C6": "3 H at 1.09 Å and 1 P at 1.79 Å", "C10": "1 H at 1.08 Å, 1 C at 1.39 Å and 1 P at 1.74 Å (C–C–P 124°)", "C12": "1 O at 1.25 Å and 2 C at 1.39 and 1.54 Å", "H1, H2, H3, H4, H5, H6, H7, H8, H9, H10, H11, H12, H13, H14, H15, H16, H17, H18, H19, H20, H21 and H22": "1 C at 1.08 to 1.10 Å", "P": "4 C at 1.74 to 1.86 Å", "O": "1 C at 1.25 Å", "F1, F2 and F3": "1 C at 1.35 Å"}, "lowest_mixture_of_other_formulas": [{"formula": "CH4", "space_group": "I-43m", "share_of_atoms": 0.705, "formation_energy_eV_per_atom": -0.258, "structure_is_from": "the Materials Project"}, {"formula": "C", "share_of_atoms": 0.167}, {"formula": "POF3", "space_group": "P-3m1", "share_of_atoms": 0.128, "formation_energy_eV_per_atom": -2.673, "structure_is_from": "Alexandria"}], "energy_above_that_mixture_meV_per_atom": 152}, "measured": ["Measured at 173 K: a = 8.496 Å, b = 20.619 Å, c = 8.291 Å and β = 102.95° (Journal of the American Chemical Society, 2007; COD 4109702). The relaxed volume is 5.7% smaller. In the measured cell, the relaxed fractional coordinates put every atom but H within 0.19 Å of its measured place, and every H within 0.39 Å. A measured place of H is often rough, above all where it was found with X-rays, which hardly see H and put it too near the atom that it is bonded to. One C atom's 3 nearest F in the measured crystal lie at a mean of 1.32 Å, and in the relaxed one the same atoms lie at a mean of 1.35 Å. Either the calculation or the measurement may be at fault, since published coordinates are often much less sure than the cell."], "notes_on_the_results": {"notes": ["DFT reaches this structure both by itself and after a learned potential has taken the relaxation's first steps. No distortion of lower symmetry was looked for, except any that an order of spins or orbitals brings, so the crystal may be unstable against one.", "Its volume ends 6% smaller than in the measured structure from which it began. The calculation leaves out thermal and zero-point expansion.", "The strongest bonds, judged by their lengths, form separate C₁₂H₂₂POF₃ groups, and the shortest contact between those is H–H at 2.11 Å. Between atoms other than H it is F–F at 2.75 Å.", "No moments survive from a start with parallel spins.", "The band gap is indirect, from a point near k = (0.38, 1, −0.09) to the zone-boundary point k = (0, 1, 0). At their nearest, the two edges' k-points lie 0.29 Å⁻¹ apart. The least direct gap lies at a point near k = (0.26, 1, −0.14). Here k is in the reciprocal axes of the conventional cell."]}, "run_times": {"relaxation_and_ground_state": ["The learned potential PET-MAD, first guess at the structure, which DFT may not use (78 atoms): 45 s on 4 vCPUs (Intel Xeon).", "r²SCAN+rVV10 single point, 2 runs (78 atoms, 20 k-points, spin-polarised): 36 to 40 s each on 16 vCPUs.", "r²SCAN+rVV10 relaxation, 3 runs (78 atoms): from 23 s (60 k-points, 2 steps) to 47 s (20 k-points, 13 steps) on 16 vCPUs, summing to 1.9 min.", "r²SCAN+rVV10 single point with band energies, 3 runs (78 atoms, 20 k-points): from 17 s (bands at 15 k-points) to 58 s (bands at 61 k-points) on 16 vCPUs, summing to 1.8 min.", "Together these used 83 vCPU-minutes."]}}